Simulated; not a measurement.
{"formula": "Ta2O5", "space_group": "Pmma", "property": "effective masses", "method": {"name": "r²SCAN without spin–orbit coupling or phonons, as the bare bands' conductivity masses, averaged over each edge's carriers at 300 K", "program": "The DFT code and BoltzTraP2 26.3.1", "known_error": "In our tests against HSE06 with spin–orbit coupling, r²SCAN's mean masses were 8% off for the electrons of 12 semiconductors and 13% off for the holes of nine, which were mostly too light."}, "notes": ["A carrier's mass is the harmonic mean over directions.", "The distance to the next band is the least at one k-point, among the states within 0.1 eV of the edge.", "Coordinates of k are in the reciprocal axes of the conventional cell.", "The remaining notes are on the crystal's structure and ground state.", "The gap in r²SCAN is typically 20 to 30% too narrow, by our tests."], "caution": "The crystal's structure or ground state is in some doubt; see the notes after the results.", "values": {"electron_mass_mₑ": 0.6, "electron_masses_by_direction_mₑ": {"along b": 0.27, "along a": 1.3, "along c": 1.9}, "electron_density_of_states_mass_mₑ": 0.86, "effective_density_of_conduction_states_at_300_K_per_cm3": 2e+19, "conduction_bottom_at": "Γ", "distance_to_the_next_conduction_band_eV": 0.43, "hole_mass_mₑ": 1.9, "hole_masses_by_direction_mₑ": {"along b": 1.1, "along a": 2.6, "along c": 3.3}, "hole_density_of_states_mass_mₑ": 2.0, "effective_density_of_valence_states_at_300_K_per_cm3": 7.3e+19, "valence_top_at": "zone-boundary point k = (0, 0.5, 0)", "distance_to_the_next_valence_band_eV": 0.18}, "structure": {"cell": {"a": 7.337, "b": 3.841, "c": 6.178}, "sites": [["Ta", "2a", 0, 0, 0], ["Ta", "2e", 0.25, 0, 0.4677], ["O", "2b", 0, 0.5, 0], ["O", "2e", 0.25, 0, 0.1238], ["O", "2f", 0.25, 0.5, 0.4335], ["O", "4i", 0.0644, 0, 0.6871]], "relaxed_in": "r²SCAN", "starting_structure": "a calculated one from the Materials Project"}, "ground_state": {"method": "r²SCAN", "program": "dft", "energy_above_hull_meV_per_atom": 43, "magnetic_order": "none"}, "notes_on_the_results": {"notes": ["The remaining notes are on the crystal's structure and ground state.", "The crystal lies 43 meV per atom above another structure of this formula, one built by analogy with a form of Nb₂O₅, in space group C2/c.", "Another structure of this formula, one from the Materials Project in space group C2/m, lies 29 meV per atom below the crystal."]}, "run_times": {"this_property": ["r²SCAN single point with band energies (14 atoms, 48 k-points, bands at 69 k-points): 13 s on 4 vCPUs (AMD EPYC).", "r²SCAN single point with band energies, 5 runs (14 atoms, 48 k-points): from 6 s (bands at 249 k-points) to 10 s (bands at 258 k-points) on 16 vCPUs (AMD EPYC), summing to 39 s.", "BoltzTraP2, band interpolation and Boltzmann transport (14 atoms, 6 bands, 785 irreducible k-points): 37 s on 4 vCPUs (AMD EPYC).", "Together these used 14 vCPU-minutes."]}}